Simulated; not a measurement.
{"formula": "Cs3Rb2KI6", "space_group": "C2/m", "property": "relaxed structure and formation energy", "method": {"name": "r²SCAN+rVV10", "program": "our DFT code"}, "notes": ["A learned potential took the relaxation's first steps, and DFT finished it. No distortion of lower symmetry was looked for, except any that an order of spins or orbitals brings, so the crystal may be unstable against one.", "The values with spin–orbit coupling rest on a further run, with no atom moved. All the others leave it out. In our tests on six compounds, our DFT code and VASP differed by 0.01 eV per atom on average in the coupling's effect on the formation energy.", "The hull is built from a list of measured and predicted phases of these elements, in the same method. Most of those were relaxed by a learned potential and then loosely by DFT, which in a few left the potential's cell as it was.", "A label such as Cs1 counts that element's sites, in the structure's order.", "The formation energy is relative to bcc Cs, bcc Rb, bcc K and solid I₂.", "Our list of phases has no other structure of this formula, so none was compared.", "The gap of a halide in r²SCAN+rVV10 is typically 25 to 35% too narrow, by our tests.", "With spin–orbit coupling a gap in r²SCAN+rVV10 is usually too narrow, so it needn't be nearer the real one than the gap without."], "structure": {"cell": {"a": 22.972, "b": 5.241, "c": 10.556, "beta": 103.82}, "sites": [["Cs", "2a", 0, 0, 0], ["Cs", "4i", 0.3319, 0, 0.6651], ["Rb", "4i", 0.3346, 0, 0.1678], ["K", "2c", 0, 0, 0.5], ["I", "4i", 0.1597, 0, 0.5898], ["I", "4i", 0.1704, 0, 0.0754], ["I", "4i", 0.498, 0, 0.2667]], "relaxed_in": "r²SCAN+rVV10", "before_relaxation": {"source": "a calculated one from the Alexandria database", "space_group": "C2/m", "cell": {"a": 23.455, "b": 5.376, "c": 10.768, "beta": 103.39}, "sites": [["Cs", "2a", 0, 0, 0], ["Cs", "4i", 0.3326, 0, 0.6665], ["Rb", "4i", 0.334, 0, 0.1681], ["K", "2c", 0, 0, 0.5], ["I", "4i", 0.1606, 0, 0.5882], ["I", "4i", 0.1696, 0, 0.0755], ["I", "4i", 0.4978, 0, 0.2653]]}}, "values": {"formation_energy_eV_per_atom": -1.728, "energy_above_hull_meV_per_atom": 25, "cohesive_energy_eV_per_atom": 2.86, "band_gap_eV": 4.41, "gap_is_direct": true, "least_direct_gap_eV": 4.41, "density_g_per_cm3": 3.69, "volume_Å3_per_atom": 51.43, "magnetic_order": "none", "formation_energy_with_spin_orbit_eV_per_atom": -1.715, "band_gap_with_spin_orbit_eV": 4.11, "least_direct_gap_with_spin_orbit_eV": 4.11, "dimensions_of_bonding": 3, "is_polar": false, "nearest_neighbours_Å": {"K–I": 3.56, "Rb–I": 3.64, "Cs–I": 3.79}, "neighbours": {"Cs1": "6 I (2 at 3.80 and 4 at 3.85 Å) [CsI₆ octahedron, angles 86 to 94°]", "Cs2": "6 I (2 at 3.79, 3 at 3.80 and 1 at 3.84 Å) [CsI₆ octahedron, angles 85 to 94°]", "Rb": "6 I (2 at 3.64, 3 at 3.65 and 1 at 3.66 Å) [RbI₆ octahedron, angles 86 to 93°]", "K": "6 I (2 at 3.56 and 4 at 3.59 Å) [KI₆ octahedron, angles 86 to 94°]", "I1": "1 K at 3.56 Å, 2 Rb at 3.64 Å and 3 Cs (2 at 3.79 and 1 at 3.84 Å)", "I2": "3 Rb (2 at 3.65 and 1 at 3.66 Å) and 3 Cs at 3.80 Å", "I3": "2 K at 3.59 Å, 1 Rb at 3.65 Å and 3 Cs (1 at 3.80 and 2 at 3.85 Å)"}, "lowest_mixture_of_other_formulas": [{"formula": "CsI", "space_group": "Pm-3m", "share_of_atoms": 0.5, "formation_energy_eV_per_atom": -1.802, "structure_is_from": "the Materials Project"}, {"formula": "RbI", "space_group": "Fm-3m", "share_of_atoms": 0.333, "formation_energy_eV_per_atom": -1.71, "structure_is_from": "the Materials Project"}, {"formula": "KI", "space_group": "Fm-3m", "share_of_atoms": 0.167, "formation_energy_eV_per_atom": -1.693, "structure_is_from": "the Materials Project"}], "energy_above_that_mixture_meV_per_atom": 25}, "notes_on_the_results": {"notes": ["No moments survive from a start with parallel spins.", "The band gap is direct, at Γ."], "on_the_method": {"known_error": "On compounds with a large volume per atom in our tests, it missed measured formation enthalpies by 0.06 eV per atom and volumes by 1.7% on average. Its competing phases and elements may have used any of our builds. Put on one zero, their energies agreed within 0.13 meV per atom in nine of ten, but about one magnetic run in fifty ended in another state."}}, "run_times": {"relaxation_and_ground_state": ["The learned potential PET-MAD, first guess at the structure, which DFT may not use (12 atoms): 10 s on 4 vCPUs (AMD EPYC).", "Our DFT code, r²SCAN+rVV10 single point (12 atoms, 25 k-points, spin-polarised): 9 s on 16 vCPUs (Intel Xeon).", "Our DFT code, r²SCAN+rVV10 single point (12 atoms, 15 k-points): 13 s on 4 vCPUs (Intel Xeon).", "Our DFT code, r²SCAN+rVV10 relaxation, 2 runs (12 atoms): 17 s (25 k-points, 5 steps) and 27 s (80 k-points, 2 steps) on 16 vCPUs (Intel Xeon).", "Our DFT code, r²SCAN+rVV10 single point with band energies (12 atoms, 25 k-points, bands at 49 k-points): 21 s on 16 vCPUs (Intel Xeon).", "Our DFT code, r²SCAN+rVV10 single point with band energies (12 atoms, 25 k-points, bands at 5 k-points): 21 s on 4 vCPUs (Intel Xeon).", "Our DFT code, r²SCAN+rVV10+SOC single point with band energies, 2 runs (12 atoms, 15 k-points): 13 s (with a search for the band edges over many further k-points) and 19 s (bands at 8 k-points) on 16 vCPUs.", "Together these used 31 vCPU-minutes."]}}